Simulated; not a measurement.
{"material": "amorphous BeSiO₃ on SiGe", "family": "amorphous insulators on silicon, germanium and other cubic channels", "design": {"channel": "SiGe", "host": "Be", "guest": "Si", "share": 0.5, "nitrogen": 0}, "what": "one cell of amorphous BeSiO₃", "formula": "Be26O78Si26", "method": "Quenched from the melt with the learned potential PET-MAD, which also gave the vibrations, and relaxed with its cell in r²SCAN (our DFT code). The gap with vibrations is from one snapshot, so its difference from the gap at rest is noisy. A gap is at Γ. It passes over one filled level for every 20 anions, and up to as many empty ones that are spread over fewer than ten atoms. The optical permittivity is from r²SCAN in VASP.", "check_against_measurements": {"summary": "This method failed its check, against internal photoemission from one group on 12 channels and photoemission from seven groups on silicon. Between channels, a change in the insulator's conduction edge over the channel's valence edge was 0.68 eV off (root mean square), where 0.5 was allowed and predicting no change gives 0.70. A change of insulator was 0.69 eV off for electrons, against 0.64, and 0.87 for holes, against 0.92. Without silica, both were about twice as far off as predicting no change. Against internal photoemission, the conduction edges of insulators other than silica lay 0.5 eV too low on silicon, on average, and 0.5 eV too high on germanium. Barriers for holes were 0.7 eV too high on average, and Al₂O₃'s and HfO₂'s on silicon 0.9 to 2.3 eV too high. Nine of the alloy channels weren't compared, SiGe among them. The channel's gap, which the barrier for electrons subtracts, is unchecked, as are the density, the permittivity and the bonds.", "properties": {}}, "caveats": ["By our own rule, a cell is partly crystallised if its cations' strongest Bragg peak is over half a perfect crystal's. Glassy ones have 0.15 to 0.4 of it, and some lie between.", "The hybrid's gaps of these glasses can miss those of real films by about 2 eV either way. Silica's is 9.9 eV against a measured 8.9 (Afanas'ev and Stesmans, 2000)."], "quench_ps": 14.4, "partly_crystallised": false, "density_g_cm3": 2.289, "optical_permittivity_zz": 2.31, "gap_ev": {"r2scan": 5.5, "hse06": 6.639, "dielectric_dependent_pbe0": 9.263, "dielectric_dependent_pbe0_with_vibrations": 8.638}, "cations": {"Be": {"anions_around": 3.192, "median_bond_angstrom": 1.578}, "Si": {"anions_around": 4.0, "median_bond_angstrom": 1.621}}, "largest_force_left_ev_angstrom": 0.016, "structure_from_learned_potential": {"lattice_angstrom": [[11.736, 0.0, 0.0], [0.0, 11.736, 0.0], [0.0, 0.0, 11.736]], "sites_fractional": [["Be", 0.405, 0.6058, 0.6971], ["Be", 0.2848, 0.4642, 0.1887], ["Si", 0.5699, 0.0088, 0.5375], ["O", 0.2673, 0.7637, 0.2808], ["O", 0.0091, 0.3118, 0.0404], ["Be", 0.9244, 0.8689, 0.4128], ["Si", 0.9938, 0.4235, 0.7649], ["Be", 0.2647, 0.9919, 0.5756], ["O", 0.2961, 0.201, 0.4153], ["O", 0.1794, 0.9011, 0.9197], ["O", 0.9318, 0.5435, 0.7724], ["Be", 0.723, 0.6826, 0.9108], ["O", 0.5601, 0.3674, 0.8396], ["O", 0.2653, 0.303, 0.6126], ["O", 0.7243, 0.2906, 0.03], ["O", 0.4396, 0.5312, 0.9301], ["O", 0.6582, 0.5737, 0.9009], ["Si", 0.2567, 0.8974, 0.3209], ["Si", 0.7071, 0.6066, 0.1971], ["O", 0.3357, 0.1842, 0.1913], ["Be", 0.3449, 0.5623, 0.0034], ["O", 0.6911, 0.1872, 0.8348], ["O", 0.7653, 0.0921, 0.335], ["O", 0.9264, 0.7297, 0.6364], ["O", 0.1742, 0.9647, 0.2306], ["Be", 0.4717, 0.9126, 0.3602], ["O", 0.7028, 0.6002, 0.3388], ["O", 0.8428, 0.9351, 0.6894], ["O", 0.5344, 0.8959, 0.051], ["Si", 0.2552, 0.4394, 0.6], ["O", 0.148, 0.7032, 0.1037], ["O", 0.9954, 0.9117, 0.5233], ["O", 0.4045, 0.7391, 0.6586], ["Be", 0.1973, 0.2095, 0.5422], ["O", 0.2974, 0.5245, 0.7101], ["O", 0.8345, 0.6346, 0.1584], ["Si", 0.0348, 0.2104, 0.3639], ["O", 0.0397, 0.0694, 0.369], ["O", 0.2828, 0.1015, 0.8546], ["Be", 0.4163, 0.2001, 0.475], ["Be", 0.051, 0.378, 0.5446], ["O", 0.331, 0.58, 0.1443], ["Si", 0.7187, 0.9642, 0.3336], ["Be", 0.9352, 0.5606, 0.1552], ["O", 0.9098, 0.2566, 0.3387], ["O", 0.9889, 0.4611, 0.217], ["O", 0.342, 0.9697, 0.6793], ["Be", 0.6142, 0.3394, 0.5209], ["Si", 0.7751, 0.2286, 0.3466], ["Be", 0.2202, 0.509, 0.8184], ["O", 0.0987, 0.0902, 0.9894], ["Be", 0.7253, 0.202, 0.586], ["Si", 0.2137, 0.0347, 0.9473], ["Be", 0.0991, 0.9997, 0.4866], ["O", 0.6272, 0.474, 0.5228], ["Be", 0.3706, 0.0475, 0.1718], ["O", 0.9444, 0.9053, 0.9409], ["O", 0.9981, 0.8595, 0.3087], ["Si", 0.2662, 0.2503, 0.2907], ["O", 0.9339, 0.3093, 0.8254], ["O", 0.1949, 0.4112, 0.1206], ["O", 0.7952, 0.8778, 0.4002], ["O", 0.059, 0.7181, 0.8951], ["Si", 0.8551, 0.6475, 0.7225], ["O", 0.5898, 0.9675, 0.398], ["Si", 0.0585, 0.4144, 0.1083], ["O", 0.1696, 0.0816, 0.5695], ["Be", 0.3708, 0.0839, 0.7621], ["Be", 0.3832, 0.8606, 0.7377], ["O", 0.6283, 0.281, 0.6443], ["Si", 0.6051, 0.0052, 0.1061], ["Be", 0.4611, 0.2138, 0.1484], ["O", 0.5243, 0.5542, 0.7219], ["O", 0.4867, 0.3123, 0.4489], ["O", 0.4787, 0.1585, 0.7622], ["Si", 0.4161, 0.424, 0.4036], ["O", 0.686, 0.0652, 0.0182], ["O", 0.5201, 0.3208, 0.1278], ["O", 0.3565, 0.7736, 0.0666], ["O", 0.413, 0.8602, 0.8639], ["Si", 0.5802, 0.2476, 0.7719], ["O", 0.0209, 0.5394, 0.0315], ["O", 0.7204, 0.2676, 0.4664], ["O", 0.221, 0.9246, 0.4515], ["O", 0.6767, 0.9376, 0.203], ["O", 0.4289, 0.8186, 0.4354], ["Si", 0.4026, 0.881, 0.9955], ["Si", 0.6038, 0.5692, 0.4248], ["O", 0.4971, 0.5202, 0.3493], ["O", 0.0555, 0.8803, 0.7394], ["Si", 0.9517, 0.8657, 0.648], ["Si", 0.2752, 0.7087, 0.1561], ["Si", 0.7477, 0.1744, 0.9594], ["O", 0.0803, 0.2636, 0.4823], ["O", 0.6134, 0.699, 0.1606], ["O", 0.5064, 0.0886, 0.1516], ["Si", 0.0358, 0.9757, 0.2513], ["Si", 0.5502, 0.505, 0.8554], ["O", 0.3244, 0.3859, 0.2972], ["O", 0.9626, 0.3656, 0.6389], ["O", 0.6733, 0.4825, 0.145], ["O", 0.5695, 0.6694, 0.5189], ["O", 0.131, 0.2473, 0.2699], ["O", 0.8265, 0.7243, 0.8354], ["O", 0.8423, 0.1689, 0.6458], ["O", 0.5555, 0.8874, 0.6031], ["O", 0.4624, 0.0892, 0.5192], ["Be", 0.9606, 0.2507, 0.943], ["Be", 0.9073, 0.2602, 0.7014], ["O", 0.723, 0.795, 0.9854], ["O", 0.379, 0.9592, 0.2792], ["Si", 0.1114, 0.6349, 0.9889], ["O", 0.1223, 0.4308, 0.8036], ["O", 0.3291, 0.9951, 0.0435], ["Be", 0.7981, 0.0459, 0.6517], ["O", 0.2284, 0.5788, 0.9345], ["Be", 0.9742, 0.0474, 0.022], ["Be", 0.6332, 0.7892, 0.0759], ["Si", 0.6544, 0.3487, 0.1348], ["Be", 0.6293, 0.56, 0.6338], ["O", 0.9623, 0.0268, 0.1523], ["O", 0.6835, 0.0675, 0.5818], ["O", 0.7438, 0.601, 0.6647], ["O", 0.8825, 0.1421, 0.9602], ["O", 0.3512, 0.4846, 0.5067], ["Be", 0.8348, 0.8283, 0.9238], ["O", 0.7042, 0.29, 0.2494], ["Si", 0.0574, 0.8557, 0.8748], ["O", 0.1326, 0.4755, 0.5543], ["Si", 0.4873, 0.7777, 0.5508]]}, "structure_after_r2scan": {"lattice_angstrom": [[11.844, 0.052, -0.237], [0.052, 11.55, -0.215], [-0.237, -0.215, 11.742]], "sites_fractional": [["Be", 0.4069, 0.6121, 0.6963], ["Be", 0.2881, 0.4543, 0.1747], ["Si", 0.5705, 0.0077, 0.532], ["O", 0.2655, 0.7621, 0.2792], ["O", 0.9923, 0.317, 0.0578], ["Be", 0.9237, 0.8656, 0.4029], ["Si", 0.9991, 0.4277, 0.7702], ["Be", 0.2599, 0.9939, 0.5724], ["O", 0.2891, 0.1977, 0.4095], ["O", 0.1776, 0.903, 0.9188], ["O", 0.9287, 0.5454, 0.7783], ["Be", 0.7317, 0.6855, 0.9248], ["O", 0.5651, 0.3719, 0.8378], ["O", 0.2643, 0.3077, 0.6072], ["O", 0.7153, 0.2894, 0.0322], ["O", 0.4489, 0.5365, 0.9367], ["O", 0.665, 0.5777, 0.909], ["Si", 0.2544, 0.8988, 0.3183], ["Si", 0.7176, 0.5961, 0.2239], ["O", 0.3341, 0.1814, 0.1897], ["Be", 0.3518, 0.5704, 0.0013], ["O", 0.6844, 0.1808, 0.8335], ["O", 0.7584, 0.0903, 0.3301], ["O", 0.9215, 0.7253, 0.638], ["O", 0.1676, 0.9619, 0.228], ["Be", 0.4673, 0.9113, 0.3561], ["O", 0.7053, 0.5732, 0.3603], ["O", 0.8443, 0.9358, 0.6814], ["O", 0.5275, 0.9011, 0.0316], ["Si", 0.2534, 0.4456, 0.5941], ["O", 0.1479, 0.7056, 0.0955], ["O", 0.9944, 0.9046, 0.5176], ["O", 0.4021, 0.7424, 0.6513], ["Be", 0.1938, 0.2123, 0.5375], ["O", 0.3017, 0.5304, 0.7059], ["O", 0.8495, 0.6178, 0.2089], ["Si", 0.0297, 0.2114, 0.3572], ["O", 0.033, 0.0682, 0.3658], ["O", 0.2797, 0.1025, 0.857], ["Be", 0.4103, 0.1962, 0.4677], ["Be", 0.0498, 0.3816, 0.5471], ["O", 0.3283, 0.5757, 0.1406], ["Si", 0.7142, 0.9604, 0.329], ["Be", 0.9568, 0.5629, 0.2224], ["O", 0.9028, 0.2582, 0.3356], ["O", 0.0486, 0.4809, 0.2202], ["O", 0.3387, 0.9724, 0.6761], ["Be", 0.6038, 0.3333, 0.5222], ["Si", 0.7695, 0.2293, 0.3476], ["Be", 0.2288, 0.5157, 0.8119], ["O", 0.0971, 0.0971, 0.988], ["Be", 0.7239, 0.2034, 0.5868], ["Si", 0.2116, 0.0392, 0.948], ["Be", 0.0947, 0.9993, 0.4834], ["O", 0.6114, 0.4691, 0.5338], ["Be", 0.3713, 0.0456, 0.1701], ["O", 0.95, 0.9108, 0.9373], ["O", 0.992, 0.856, 0.2979], ["Si", 0.2584, 0.2469, 0.2848], ["O", 0.9453, 0.3126, 0.8299], ["O", 0.2074, 0.3899, 0.098], ["O", 0.7951, 0.8726, 0.3899], ["O", 0.0571, 0.7174, 0.887], ["Si", 0.8516, 0.6493, 0.7259], ["O", 0.5892, 0.9608, 0.391], ["Si", 0.0734, 0.4193, 0.0958], ["O", 0.1647, 0.0854, 0.5679], ["Be", 0.364, 0.0875, 0.7634], ["Be", 0.3721, 0.8596, 0.7335], ["O", 0.6209, 0.2745, 0.643], ["Si", 0.599, 0.003, 0.0956], ["Be", 0.4576, 0.2139, 0.1508], ["O", 0.5255, 0.5627, 0.7294], ["O", 0.4795, 0.3083, 0.4443], ["O", 0.4699, 0.1637, 0.7618], ["Si", 0.4094, 0.4228, 0.4004], ["O", 0.6855, 0.063, 0.0187], ["O", 0.5133, 0.3228, 0.1273], ["O", 0.3576, 0.7716, 0.0696], ["O", 0.3919, 0.8467, 0.8599], ["Si", 0.5759, 0.247, 0.7703], ["O", 0.0422, 0.525, 0.0049], ["O", 0.7175, 0.2688, 0.4683], ["O", 0.2171, 0.9265, 0.4477], ["O", 0.6761, 0.9292, 0.192], ["O", 0.4231, 0.824, 0.4334], ["Si", 0.3957, 0.8762, 0.9917], ["Si", 0.5971, 0.5617, 0.4336], ["O", 0.4923, 0.5157, 0.3493], ["O", 0.0549, 0.881, 0.7349], ["Si", 0.9506, 0.8631, 0.6415], ["Si", 0.2741, 0.7076, 0.1529], ["Si", 0.7429, 0.1719, 0.9594], ["O", 0.0774, 0.2681, 0.4767], ["O", 0.6444, 0.7079, 0.1934], ["O", 0.5083, 0.088, 0.1556], ["Si", 0.0311, 0.973, 0.2453], ["Si", 0.5549, 0.5113, 0.8611], ["O", 0.3166, 0.3838, 0.2926], ["O", 0.9676, 0.3653, 0.6423], ["O", 0.6733, 0.4844, 0.1483], ["O", 0.5647, 0.6727, 0.5157], ["O", 0.1233, 0.2418, 0.2639], ["O", 0.8198, 0.7317, 0.8376], ["O", 0.8405, 0.1728, 0.6496], ["O", 0.5572, 0.8902, 0.6009], ["O", 0.4621, 0.0868, 0.5112], ["Be", 0.9553, 0.2555, 0.9504], ["Be", 0.9138, 0.2618, 0.7042], ["O", 0.7541, 0.79, 0.015], ["O", 0.3739, 0.9602, 0.2767], ["Si", 0.1173, 0.6335, 0.9768], ["O", 0.1296, 0.4394, 0.7961], ["O", 0.3249, 0.9948, 0.0435], ["Be", 0.7981, 0.0483, 0.6496], ["O", 0.2396, 0.5908, 0.9258], ["Be", 0.9752, 0.0486, 0.0167], ["Be", 0.6959, 0.798, 0.1266], ["Si", 0.647, 0.3489, 0.1363], ["Be", 0.6269, 0.5536, 0.6454], ["O", 0.9597, 0.0275, 0.1455], ["O", 0.6857, 0.0668, 0.5742], ["O", 0.7416, 0.5976, 0.6659], ["O", 0.8776, 0.1448, 0.9579], ["O", 0.3448, 0.4875, 0.5011], ["Be", 0.8458, 0.8287, 0.9342], ["O", 0.6954, 0.2912, 0.2522], ["Si", 0.058, 0.8565, 0.8692], ["O", 0.1291, 0.4822, 0.5517], ["Si", 0.4829, 0.7812, 0.5482]]}, "run_times": ["r²SCAN and HSE06 on the channel's crystal in our DFT code (8 atoms): 40 s on 16 vCPUs (AMD EPYC).", "melt, quench and vibrations of the glass with PET-MAD, 6 runs (130 atoms): 3,384 to 3,526 s each on 4 vCPUs (AMD EPYC).", "r²SCAN relaxation of the glass in our DFT code, 6 runs (130 atoms): 120 to 765 s each on 16 vCPUs (AMD EPYC, Intel Xeon).", "levels of the glass in our DFT code, once with HSE06 and twice with dielectric-dependent PBE0, 6 runs (130 atoms): 273 to 659 s each on 16 vCPUs (AMD EPYC, Intel Xeon).", "melt and quench of the insulator on the channel with PET-MAD, 10 runs (254 atoms): 1,217 to 1,879 s each on 16 vCPUs (AMD EPYC).", "r²SCAN relaxation of the stack in our DFT code, 10 runs (254 atoms): 165 to 442 s each on 16 vCPUs (AMD EPYC, Intel Xeon)."]}